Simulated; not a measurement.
{"series": "Layers of Zr(Cp)* (Cp is cyclopentadienyl, C5H5), on the faces of conductors", "what_changes": "the face", "about": "These values are gathered from the members' own records, and the series may have further members that aren't given here. A pair of members is compared in the methods that have both. The methods disagree on it if two put it in opposite orders, each by more than any stated margin, and it's otherwise too close to tell if one is within that margin. Signs are counted likewise. A percentage is null where the mean size is within the margin. Agreement between methods doesn't show that they're right.", "quantities": [{"quantity": "the rise in the mean energy of a copy from a lone one to 1.5 a nm², with the layer's energy taken as linear between the calculated counts, in eV", "methods_and_checks": ["Plane-wave PAW DFT. rev-vdW-DF2 made the structures and vibrations, from starts that learned potentials proposed, and r²SCAN+rVV10, optB88-vdW and RPBE are single points on those structures. optB88-vdW is close kin to rev-vdW-DF2, so their agreement shows little. RPBE has no dispersion, so it binds large fragments too weakly, to the slab and to each other. A star marks what is adsorbed. Energies are electronic, with no zero-point energy unless they say so. PET-MAD ran with D3 dispersion. Each layer is the lowest that was found with every copy whole and touching the slab, and with no atom of the slab over about 1.8 Å from its site. It has to repeat with the cell, so an order that doesn't fit is missed. Copies may not come within bonding distance, of about 1.25 single bonds, except by metal, Si or B atoms, or as bare P. Nothing here tests a layer against breaking up, or against a compound of the film. Against the 7 densest layers seen in vacuum on Ru and Rh, the mean absolute error was 0.10 of a layer (17% of the mean size) in rev-vdW-DF2, 0.14 (23%) in r²SCAN+rVV10, 0.10 (17%) in optB88-vdW and 0.08 (14%) in RPBE. Ours end where one more molecule binds by under 30 kT, partly at assumed temperatures, and Cl's and Br's were 56% and 31% too dense in rev-vdW-DF2, though slow sticking may limit the measured ones. Against 2 measured falls of binding with coverage on Ru, the mean absolute error was 0.18 eV (41% of the mean size) in rev-vdW-DF2, 0.15 (34%) in r²SCAN+rVV10, 0.18 (40%) in optB88-vdW and 0.07 (16%) in RPBE. So rev-vdW-DF2 met our pass mark (20% in the layers, and 0.2 eV and 50% in the falls). No measured case was of a large ligand, or on Mo or a compound."], "members": [{"member": "D0₂₃-ZrAl₃(110)", "rev-vdW-DF2": 0.0, "r²SCAN+rVV10": 0.0, "optB88-vdW": -0.01, "RPBE": 0.08}, {"member": "ZrSi₂(021)", "rev-vdW-DF2": 0.05, "r²SCAN+rVV10": 0.05, "optB88-vdW": 0.04, "RPBE": 0.1}], "agreement": {"margin": 0.03, "all methods but RPBE": {"on_each_member's_sign": {"agree": 1, "disagree": 0, "too_close_to_tell": 1}, "on_each_pair's_order": {"agree": 1, "disagree": 0}}, "all methods": {"on_each_member's_sign": {"agree": 1, "disagree": 0, "too_close_to_tell": 1}, "on_each_pair's_order": {"agree": 0, "disagree": 0, "too_close_to_tell": 1}}, "r²SCAN+rVV10 against rev-vdW-DF2": {"on_each_member's_sign": {"agree": 1, "disagree": 0, "too_close_to_tell": 1}, "on_each_pair's_order": {"agree": 1, "disagree": 0}, "mean_difference": 0.0, "mean_absolute_difference_as_percent_of_the_mean_size": null, "mean_absolute_difference_in_changes_between_members_as_percent_of_their_mean_size": 0.0}, "optB88-vdW against rev-vdW-DF2": {"on_each_member's_sign": {"agree": 1, "disagree": 0, "too_close_to_tell": 1}, "on_each_pair's_order": {"agree": 1, "disagree": 0}, "mean_difference": -0.01, "mean_absolute_difference_as_percent_of_the_mean_size": null, "mean_absolute_difference_in_changes_between_members_as_percent_of_their_mean_size": 0.0}, "RPBE against rev-vdW-DF2": {"on_each_member's_sign": {"agree": 1, "disagree": 0, "too_close_to_tell": 1}, "on_each_pair's_order": {"agree": 0, "disagree": 0, "too_close_to_tell": 1}, "mean_difference": 0.065, "mean_absolute_difference_as_percent_of_the_mean_size": null, "mean_absolute_difference_in_changes_between_members_as_percent_of_their_mean_size": 60.0}}}]}